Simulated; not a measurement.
{"formula": "WTeO6", "space_group": "P2_1/c", "property": "refractive index and optical absorption", "method": {"name": "r²SCAN by independent particles, moved to HSE06's gap, without excitons, local fields, phonons or spin–orbit coupling", "program": "dft", "known_error": "In our tests on 54 crystals with direct gaps over 1.2 eV, it missed the refractive index measured below the gap by 3% on average, while Abbe numbers were about a quarter too high, and absorption near the edge was often only half the measured."}, "notes": ["If p, d or f levels of W and Te form a band edge, spin–orbit coupling mixes them, which can brighten a weak or forbidden transition, though not one that parity forbids.", "The onsets share the error of HSE06's gap. In our tests on 25 oxides of early transition metals to which it gave 2 to 4 eV, HSE06 missed the measured gap, mostly an edge of absorption, by 0.4 eV on average, and was usually too wide.", "The remaining notes are on the crystal's structure and ground state.", "The gap in r²SCAN is typically 20 to 30% too narrow, by our tests."], "structure": {"cell": {"a": 5.104, "b": 5.261, "c": 8.939, "beta": 124.81}, "sites": [["W", "2a", 0, 0, 0], ["Te", "2d", 0.5, 0, 0.5], ["O", "4e", 0.1543, 0.0154, 0.2499], ["O", "4e", 0.2486, 0.7044, 0.0481], ["O", "4e", 0.347, 0.203, 0.0471]], "relaxed_in": "r²SCAN", "starting_structure": "a calculated one from the Materials Project"}, "values": {"refractive_index_at_long_wavelengths": 2.22, "electronic_permittivity": 4.95, "refractive_index_at_589_nm": 2.32, "refractive_index_at_589_nm_by_polarisation": {"at 11° from a": 2.31, "at 46° from c": 2.32, "along b": 2.33}, "birefringence_at_long_wavelengths": 0.017, "birefringence_at_589_nm": 0.022, "abbe_number": 18, "onset_of_direct_absorption_at_1_per_μm_eV": 3.88, "onset_above_band_gap_eV": 0.54, "onset_of_direct_absorption_at_10_per_μm_eV": 4.22, "direct_absorption_at_589_nm_per_μm": 0, "efficiency_of_an_ideal_solar_cell_0.5_μm_thick_by_direct_absorption_percent": 0.1}, "ground_state": {"method": "r²SCAN", "program": "dft", "energy_above_hull_meV_per_atom": 25, "magnetic_order": "none"}, "notes_on_the_results": {"notes": ["Every transition is moved up by 0.97 eV, which makes the least direct gap 3.34 eV, as in HSE06. That is also its band gap.", "The transition across r²SCAN's least direct gap, at Γ, is forbidden or nearly so: its Kane energy 2|p|²/m is under 0.01 eV. The first transition at that point whose mean Kane energy is 1 eV or more lies 2.03 eV higher.", "Direct absorption that is under 1 per μm, but can still matter in a thick piece, begins at the least direct gap of 3.34 eV.", "The polarisations' onsets lie close together: their spread, from where one reaches 1 per μm to where all do, is 0.01 eV.", "Up to 10 eV, the mean ε₂, smoothed by 0.1 eV, has peaks of 13 at 5.5 eV and 5.2 at 7.1 eV."]}, "run_times": {"this_property": ["HSE06 single point with band energies (16 atoms, 60 k-points, bands at 6 k-points): 37 s on 16 vCPUs (Intel Xeon).", "r²SCAN single point with independent-particle optics (16 atoms, 90 k-points, 45-point k-mesh for the optics, 121 bands, k·p interpolation between the k-points): 53 s on 4 vCPUs (AMD EPYC).", "r²SCAN single point with independent-particle optics (16 atoms, 90 k-points, 1 k-point for the optics, 33 empty bands): 22 s on 4 vCPUs (AMD EPYC).", "Together these used 15 vCPU-minutes."]}}